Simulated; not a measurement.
{"formula": "AgScS2", "space_group": "R-3m", "property": "elastic stiffness", "method": {"name": "r²SCAN, from the stresses under strains of about 1% with the atoms relaxed, at 0 K", "program": "dft", "known_error": "In our tests of r²SCAN on semiconductors and insulators without moments, the bulk modulus was typically 6% from the measured one (167 crystals), and the shear modulus 4%, mostly too high (57)."}, "notes": ["The constants are the independent ones, in Voigt's notation, with x along a and y in the plane of a and b.", "The remaining notes are on the crystal's structure and ground state.", "r²SCAN puts Cu's and Ag's filled d levels too high, so such a compound's gap is typically 0.6 to 1.1 eV too narrow, and can close."], "caution": "The crystal's structure or ground state is in some doubt; see the notes after the results.", "values": {"bulk_modulus_GPa": null, "shear_modulus_GPa": null, "young_modulus_GPa": null, "poisson_ratio": null, "elastically_stable": null, "elastic_constants_GPa": {"C11": 86.2, "C12": 30.2, "C13": 46.9, "C33": 218, "C44": -0.1, "C14": 2.6}, "density_g_per_cm3": 3.92}, "structure": {"cell": {"a": 3.775, "c": 22.363}, "sites": [["Ag", "3a", 0, 0, 0], ["Sc", "3b", 0, 0, 0.5], ["S", "6c", 0, 0, 0.105]], "relaxed_in": "r²SCAN", "starting_structure": "a calculated one from the Alexandria database"}, "ground_state": {"method": "r²SCAN", "program": "dft", "energy_above_hull_meV_per_atom": 21, "magnetic_order": "none"}, "notes_on_the_results": {"notes": ["No moduli are given, since the strain ε₄ costs too little to tell whether the crystal is mechanically stable.", "The remaining notes are on the crystal's structure and ground state.", "The crystal lies 21 meV per atom above another structure of this formula, one from Alexandria in space group C2."]}, "run_times": {"this_property": ["r²SCAN relaxation in a fixed cell for the elastic constants, 5 runs (4 atoms, 242 k-points): from 8 s (2 steps) to 21 s (3 steps) on 4 vCPUs (Intel Xeon), summing to 90 s."]}}